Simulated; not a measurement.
{"formula": "SrAu2In", "space_group": "P6_3/mmc", "property": "orbital make-up of the electronic states", "method": {"name": "r²SCAN, with Löwdin's projections of the states", "program": "our DFT code", "known_error": "In our tests on 61 crystals, our DFT code and VASP agreed within 0.05 eV on a centre and 1 point on a share nine times in ten, but another choice of orbitals often changes a share by 10 to 60% of itself, and typically moves a centre by 0.1 eV, or by 0.3 for an early metal's d and 0.7 for a metal's p."}, "notes": ["Our DFT code projects the states on free atoms' orbitals, made orthogonal by Löwdin's method, and our own script averages over energy, so counts and shares are approximate.", "A shell's centre is the mean energy of the middle 80% of its filled states, over all its element's atoms, and its marks are the means around their 10% and 90% points. Its count includes its share of the bonds, so a formally empty shell has one too.", "Energies are from the Fermi level, and states are counted down to −12 eV, or −17 for In 5s and In 5p. A shell may have gaps between its marks, so its centre is a mean and needn't be a level. Weight in a distant band can pull a mark far out, and the centre too.", "Densities of states are of both spins, and are converged to about 5%, except beside narrow peaks and in dips. Those at the Fermi level are averaged over about 0.1 eV, so beside a steep edge they take in its tail.", "The rest of the states lies in shells that aren't named, such as most elements' outer s, or in no orbital, as between the atoms. Most metals' empty p shells aren't projected on, so their neighbours' counts and shares take in part of that weight.", "The empty d shell of Sr is projected on for the shares, and not for the counts.", "The d shell of Sr is wide enough to take in part of the neighbours' states, so its weight at the Fermi level can be too high.", "These states are calculated without spin–orbit coupling, which would split Au 5d and In 5p."], "structure": {"cell": {"a": 4.772, "c": 10.056}, "sites": [["Sr", "2c", "1/3", "2/3", 0.25], ["Au", "4f", "1/3", "2/3", 0.5721], ["In", "2a", 0, 0, 0]], "relaxed_in": "r²SCAN", "starting_structure": "a calculated one from the Alexandria database"}, "values": {"filled_shells": {"Au 5d": {"electrons_per_atom": 9.7, "centre_eV": -4.64, "lower_mark_eV": -5.6, "upper_mark_eV": -3.7}, "In 5s": {"electrons_per_atom": 1.5, "centre_eV": -5.74, "lower_mark_eV": -8.1, "upper_mark_eV": -1.4}, "In 5p": {"electrons_per_atom": 2.6, "centre_eV": -2.84, "lower_mark_eV": -6.0, "upper_mark_eV": -0.3}}, "states_at_the_fermi_level_per_eV_per_atom": 0.41, "mean_states_per_eV_per_atom_in_ranges_from_the_fermi_level": {"−1.5 to 0 eV": 0.35, "−0.3 to 0 eV": 0.43, "0 to 0.3 eV": 0.43, "0 to 1.5 eV": 0.43}, "shares_at_the_fermi_level_percent": {"In 5p": 45, "Sr 4d": 21, "Au 5d": 8, "In 5s": 4, "the rest": 22}, "states_at_the_fermi_level_per_eV_per_atom_of_its_element": {"Sr 4d": 0.35, "Au 5d": 0.066, "In 5s": 0.062, "In 5p": 0.75}}, "ground_state": {"method": "r²SCAN", "program": "our DFT code", "energy_above_hull_meV_per_atom": 57, "magnetic_order": "none"}, "notes_on_the_results": {"notes": ["Within 1.5 eV of the Fermi level the density of states, per eV and atom and averaged over about 0.1 eV, is highest (0.51) at +0.70 eV. Within 1.5 eV of the Fermi level it is lowest (0.26) at −1.40 eV."]}, "run_times": {"this_property": ["Our DFT code, r²SCAN single point with density of states, 2 runs (8 atoms, 324 k-points, 1,792-point k-mesh for the density of states): 41 to 45 s each on 4 vCPUs (AMD EPYC).", "Of these, the runs added for the analysis of the shells (methods run: r²SCAN) used 2.7 vCPU-minutes.", "Of these, the runs added for the analysis of the Fermi level (methods run: r²SCAN) used 3.0 vCPU-minutes.", "A calculation may also rest on runs that weren't added for it."]}}